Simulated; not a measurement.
{"formula": "NaDyPd6O8", "space_group": "Pm-3", "property": "relaxed structure and formation energy", "method": {"name": "r²SCAN", "program": "our DFT code", "known_error": "On compounds of trivalent lanthanides with 4f in the core in our tests, it missed measured volumes by 1.5% and five formation enthalpies by 0.1 eV per atom on average. Its competing phases and elements may have used one too. Put on one zero, their energies agreed within 0.13 meV per atom in nine of ten, but about one magnetic run in fifty ended in another state."}, "notes": ["A learned potential took the relaxation's first steps, and DFT finished it. No distortion of lower symmetry was looked for, except any that an order of spins or orbitals brings, so the crystal may be unstable against one.", "The hull is built from a list of measured and predicted phases of these elements, in the same method. Most of those were relaxed by a learned potential and then loosely by DFT, which in a few left the potential's cell as it was.", "Our list of phases has no other structure of this formula, so none was compared.", "The relaxed crystal is itself among the listed phases, one from the Materials Project.", "Dy is calculated as trivalent, with its 4f electrons held in the core, so their moment and levels are left out. Its PAW file is pslibrary's, regenerated with an added f projector that was set by agreement with VASP."], "caution": "Some of these results are doubtful; see the notes after them.", "structure": {"cell": {"a": 5.752}, "sites": [["Na", "1a", 0, 0, 0], ["Dy", "1b", 0.5, 0.5, 0.5], ["Pd", "6f", 0.2492, 0, 0.5], ["O", "8i", 0.2589, 0.2589, 0.2589]], "relaxed_in": "r²SCAN", "before_relaxation": {"source": "a calculated one from the Open Quantum Materials Database", "space_group": "Pm-3", "cell": {"a": 5.776}, "sites": [["Na", "1a", 0, 0, 0], ["Dy", "1b", 0.5, 0.5, 0.5], ["Pd", "6f", 0.2487, 0, 0.5], ["O", "8i", 0.2588, 0.2588, 0.2588]]}}, "values": {"formation_energy_eV_per_atom": -1.279, "energy_above_hull_meV_per_atom": 0, "band_gap_eV": 0.0, "states_at_fermi_level_per_eV_per_atom": 0.14, "unenhanced_sommerfeld_coefficient_mJ_per_K2_per_mol_of_atoms": 0.33, "density_g_per_cm3": 8.31, "volume_Å3_per_atom": 11.89, "magnetic_order_without_4f_moments": "none", "dimensions_of_bonding": 3, "is_polar": false, "nearest_neighbours_Å": {"Pd–O": 2.04, "Dy–O": 2.4, "Na–O": 2.58}, "neighbours": {"Na": "8 O at 2.58 Å [NaO₈ cube]", "Dy": "8 O at 2.40 Å [DyO₈ cube]", "Pd": "4 O at 2.04 Å and 2 Pd at 2.87 and 2.89 Å [PdO₄ square, angles 86 to 94°]", "O": "3 Pd at 2.04 Å, 1 Dy at 2.40 Å and 1 Na at 2.58 Å"}, "shortest_distances_of_other_pairs_Å": {"Na–Pd": 3.21, "Dy–Pd": 3.22}, "lowest_mixture_of_other_formulas": [{"formula": "NaPd3O4", "space_group": "Pm-3n", "share_of_atoms": 0.5, "formation_energy_eV_per_atom": -0.891, "structure_is_from": "the Materials Project"}, {"formula": "DyPd2O4", "space_group": "I4_1/a", "share_of_atoms": 0.438, "formation_energy_eV_per_atom": -1.824, "structure_is_by_analogy": true}, {"formula": "Pd", "share_of_atoms": 0.062}], "energy_above_that_mixture_meV_per_atom": -35}, "notes_on_the_results": {"notes": ["The states at the Fermi level are averaged over about 0.1 eV. Its bands overlap so little that this average may be what gives it most of them, so they and the Sommerfeld coefficient are only rough.", "The formation energy is relative to bcc Na, hcp Dy (with weak ferromagnetic 5d moments in r²SCAN; another order or stacking of that metal may lie slightly lower), fcc Pd (ferromagnetic in r²SCAN, unlike the real metal; the moments lower it by about 10 meV per atom) and O₂ molecules.", "Formation energies here have false steps from one lanthanide to the next. In our tests against measurement, and relative to La₂O₃, the sesquioxides in plain r²SCAN are bound too weakly by 0.4 eV for each Pr, 0.25 for Nd and 0.1 for Sm, and too strongly for Tb to Tm. The steps are smaller in alloys. The energy above the hull mostly cancels these steps. These calculations overstate the lanthanides' contraction. In our r²SCAN tests against measured cells, insulators' volumes were typically 2% too large with Pr or Nd and 1 to 2% too small with Dy to Tm, against 0.5% too large with Y, La or Lu.", "No lower state came from starting with parallel or opposed spins.", "It has no gap, as the valence and conduction bands overlap, by at least 0.10 eV.", "Its bands, in r²SCAN, touch or overlap only slightly, and that functional can close a real gap."]}, "run_times": {"relaxation_and_ground_state": ["The learned potential PET-OMat, first guess at the structure, which DFT may not use (16 atoms): 7 s on 4 vCPUs (Intel Xeon).", "Our DFT code, r²SCAN single point, 8 runs (16 atoms): from 6 s (5×5×5 k-mesh, light settings) to 22 s (5×5×5 k-mesh, spin-polarised, light settings) on 4 vCPUs (AMD EPYC), summing to 93 s.", "Our DFT code, r²SCAN single point, 3 runs (32 atoms, spin-polarised, light settings): from 12 s (4×4×4 k-mesh) to 25 s (64 k-points) on 16 vCPUs (AMD EPYC), summing to 51 s.", "Our DFT code, r²SCAN relaxation (16 atoms, 250 k-points, 5 steps): 5 s on 16 vCPUs (AMD EPYC).", "Our DFT code, r²SCAN single point with band energies, 2 runs (16 atoms, 250 k-points): 7 s (bands at 69 k-points) and 17 s (bands at 249 k-points) on 16 vCPUs (AMD EPYC).", "Our DFT code, r²SCAN single point with band energies (16 atoms, 250 k-points, bands at 19 k-points): 7 s on 4 vCPUs (AMD EPYC).", "Together these used 28 vCPU-minutes."]}}